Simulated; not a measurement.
{"formula": "CrMn2GeC", "space_group": "I4/mcm", "property": "relaxed structure and formation energy", "method": {"name": "r²SCAN", "program": "dft", "known_error": "On magnetic metals in our tests, it missed measured formation enthalpies by 0.08 eV per atom and volumes by 2% on average. Its competing phases and elements may have used any of our builds. Put on one zero, their energies agreed within 0.13 meV per atom in nine of ten, but about one magnetic run in fifty ended in another state."}, "notes": ["A learned potential took the relaxation's first steps, and DFT finished it. No distortion of lower symmetry was looked for, except any that an order of spins or orbitals brings, so the crystal may be unstable against one.", "The hull is built from a list of measured and predicted phases of these elements, in the same method. Most of those were relaxed by a learned potential and then loosely by DFT, which in a few left the potential's cell as it was.", "In our tests the cohesive energies of 22 transition metals missed by 0.4 eV per atom on average, and a compound carries its elements' errors in proportion.", "The states at the Fermi level are averaged over about 0.1 eV.", "Our list of phases has no other structure of this formula, so none was compared.", "r²SCAN puts the magnetic metals Cr, Fe and Co too low in energy beside many of their compounds, so one that has been made can seem unstable, most of all where that element is among its competing phases. In our tests, the formation energies of CoSb, Co₂P, Zr₂Co, HfCo₂, FeGe, FeSi and Cr₃Si lay about 0.1 to 0.2 eV per atom above measured ones, but those of Pt's alloys with Cr or Fe (CrPt₃, FePt, FePt₃ and Fe₃Pt) lay about as far below.", "r²SCAN can give a metal moments that are too large, or that the real one lacks, and can choose the wrong order."], "caution": "Some of these results are doubtful; see the notes after them.", "structure": {"cell": {"a": 5.322, "c": 8.374}, "sites": [["Cr", "4a", 0, 0, 0.25], ["Mn", "8h", 0.1808, 0.6808, 0], ["Ge", "4b", 0, 0.5, 0.25], ["C", "4c", 0, 0, 0]], "relaxed_in": "r²SCAN", "before_relaxation": {"source": "a calculated one, made by putting other elements into a structure from the Materials Project or the Crystallography Open Database and relaxing it with the learned potential PET-OMat", "space_group": "I4/mcm", "cell": {"a": 5.265, "c": 8.124}, "sites": [["Cr", "4a", 0, 0, 0.25], ["Mn", "8h", 0.1842, 0.6842, 0], ["Ge", "4b", 0, 0.5, 0.25], ["C", "4c", 0, 0, 0]]}}, "values": {"formation_energy_eV_per_atom": -0.054, "energy_above_hull_meV_per_atom": 60, "cohesive_energy_eV_per_atom": 4.34, "band_gap_eV": 0.0, "states_at_fermi_level_per_eV_per_atom": 0.52, "unenhanced_sommerfeld_coefficient_mJ_per_K2_per_mol_of_atoms": 1.24, "density_g_per_cm3": 6.9, "volume_Å3_per_atom": 11.86, "magnetic_order": "antiferromagnetic", "kind_of_order_is_decided_in_this_method": true, "net_moment_μB_per_formula_unit": 0.0, "dimensions_of_bonding": 3, "is_polar": false, "nearest_neighbours_Å": {"Mn–C": 1.95, "Cr–C": 2.09, "Mn–Ge": 2.5}, "neighbours": {"Cr": "2 C at 2.09 Å (180° apart), 4 Ge at 2.66 Å and 8 Mn at 2.86 Å", "Mn": "2 C at 1.95 Å (149° apart), 2 Ge at 2.50 Å, 5 Mn (1 at 2.72 and 4 at 2.76 Å) and 4 Cr at 2.86 Å", "Ge": "4 Mn at 2.50 Å and 4 Cr at 2.66 Å", "C": "4 Mn at 1.95 Å and 2 Cr at 2.09 Å [CMn₄Cr₂ octahedron]"}, "shortest_distances_of_other_pairs_Å": {"Cr–Cr": 3.76, "Ge–Ge": 3.76}, "lowest_mixture_of_other_formulas": [{"formula": "Mn5Ge3", "space_group": "P6_3/mcm", "share_of_atoms": 0.4, "formation_energy_eV_per_atom": -0.193, "structure_is_from": "the Materials Project"}, {"formula": "Cr3C2", "space_group": "Pnma", "share_of_atoms": 0.333, "formation_energy_eV_per_atom": -0.004, "structure_is_from": "the Materials Project"}, {"formula": "Mn3GeC", "space_group": "Cmcm", "share_of_atoms": 0.25, "formation_energy_eV_per_atom": -0.142, "structure_is_by_analogy": true}, {"formula": "C", "share_of_atoms": 0.017}], "energy_above_that_mixture_meV_per_atom": 60}, "notes_on_the_results": {"notes": ["The formation energy is relative to antiferromagnetic bcc Cr, antiferromagnetic δ-Mn (lower in r²SCAN than its usual form), diamond Ge and graphite.", "The Mn₃GeC in the mixture lies 27 meV per atom below a measured form, which is in space group I4/mcm (COD 1534293).", "In its magnetic order, a distortion shifts atoms by up to 0.07 Å, which is averaged out in the structure that is given."]}, "run_times": {"relaxation_and_ground_state": ["r²SCAN single point, 20 runs: from 7 s (10 atoms, 7×7×7 k-mesh, light settings) to 28 s (20 atoms, 150 k-points, spin-polarised, light settings) on 4 vCPUs, summing to 6.3 min.", "r²SCAN single point, 10 runs (spin-polarised): from 8 s (10 atoms, 800 k-points) to 30 s (20 atoms, 384 k-points) on 16 vCPUs (AMD EPYC), summing to 2.4 min.", "r²SCAN relaxation (10 atoms, 7×7×7 k-mesh, spin-polarised, 7 steps): 43 s on 4 vCPUs (Intel Xeon 6975P-C).", "r²SCAN relaxation, 3 runs (20 atoms, 150 k-points, spin-polarised): from 20 s (2 steps) to 27 s (8 steps) on 16 vCPUs (AMD EPYC), summing to 72 s.", "r²SCAN single point with band energies (20 atoms, 384 k-points, bands at 123 k-points, spin-polarised): 47 s on 16 vCPUs (AMD EPYC).", "Together these used 98 vCPU-minutes."]}}